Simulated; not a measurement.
{"formula": "InVCl4", "space_group": "C2/c", "property": "magnetic ordering temperature, exchange couplings and magnons", "method": {"name": "r²SCAN+U+rVV10 (U = 1 eV on V) fit to collinear orders' energies, with a classical Monte Carlo", "program": "The DFT code and UppASD 6.0.2", "known_error": "On oxides and fluorides with a U it was mostly too low, and came within a quarter of the measured ordering temperature for 7 of 9 in our first test but only 1 of 11 in a second, where it gave 0.1 to 2 times the measured one, and it was far too high for a ferromagnetic iodide."}, "notes": ["These values belong to the calculated collinear order, which may well not be the real one, and another order would have others.", "The couplings are from the energies of collinear orders, with the relaxed crystal held. 10 runs were made, in cells of up to 24 atoms. The k-meshes have 36 to 60 points.", "The Curie–Weiss temperature is much rougher than an ordering temperature, and can have the wrong sign where couplings compete.", "A coupling's neighbours are the number of such pairs that an atom of its first site has, on average.", "With the same couplings, quantum spins S would have mean-field and Curie–Weiss temperatures (S + 1)/S times as large as these classical ones.", "With a U the couplings and magnons may still be too strong. Classical spins order too low, which can hide that in the temperature.", "The remaining notes are on the crystal's structure and ground state.", "In our tests on five chlorides and bromides, the gap in r²SCAN with a U was up to 1.5 eV too narrow.", "r²SCAN+U+rVV10 can choose the wrong magnetic order, or give one to a crystal that really has none."], "caution": "Some of these results are doubtful; see the notes after them.", "values": {"curie_temperature_K": 16, "mean_field_temperature_K": 47, "curie_weiss_temperature_K": 47, "model_keeps_the_order": true, "magnon_bandwidth_meV": 24, "spin_wave_stiffness_meV_Å2": 19, "exchange_stiffness_pJ_per_m": 0.1, "mean_spins_with_what_they_induce_μB": {"V": 2.0}, "chief_couplings": [{"pair": "V–V", "distance_Å": 3.57, "neighbours": 2, "J_meV": 5.67}, {"pair": "V–V", "distance_Å": 6.16, "neighbours": 2, "J_meV": 0.45}]}, "structure": {"cell": {"a": 8.959, "b": 12.908, "c": 6.075, "beta": 116.7}, "sites": [["In", "4e", 0, 0.1476, 0.25], ["V", "4e", 0, 0.573, 0.25], ["Cl", "8f", 0.1727, 0.4448, 0.1922], ["Cl", "8f", 0.1571, 0.2959, 0.687]], "relaxed_in": "r²SCAN+U+rVV10 (U = 1 eV on V)", "starting_structure": "a calculated one from the Alexandria database"}, "ground_state": {"method": "r²SCAN+U+rVV10", "program": "dft", "energy_above_hull_meV_per_atom": 136, "magnetic_order": "ferromagnetic", "kind_of_order_is_decided_in_this_method": false}, "notes_on_the_results": {"notes": ["They are fitted to E = −Σ J e·e over pairs of unit vectors, so a positive J favours parallel spins. There are 3 couplings, out to 6.2 Å, which take in those of longer bonds. Of the couplings, 1 is too small to tell from none, and taken as none. The fit misses the energies by 0.33 meV per spin, where those energies span 12 meV per spin. So large a misfit could hide weak couplings that matter, so the results are rough.", "All of one atom's couplings add up to: V +12.2 meV.", "In the model this order is stable against every small turn, so no spiral, canting or other order lies lower.", "The magnons are from linear spin-wave theory without anisotropy. Their stiffness is the geometric mean of three principal values that run from 7.2 to 53 meV Å².", "The remaining notes are on the crystal's structure and ground state.", "The crystal's relaxation moved far from the starting structure.", "The magnetic order is undecided, since the lowest states are too close to rank with confidence.", "The gap depends on the order: in r²SCAN+U+rVV10 and on the same k-points, another state, with opposed spins and no net moment, has a gap that is 0.13 eV wider."]}, "run_times": {"this_property": ["r²SCAN+U+rVV10 single point, 10 runs (spin-polarised): from 11 s (12 atoms, 60 k-points) to 70 s (24 atoms, 40 k-points) on 16 vCPUs (Intel Xeon), summing to 6.3 min.", "UppASD, classical Heisenberg Monte Carlo temperature scan with the model's ground state and spin waves (2 spins and 4 couplings per cell, supercells of some thousands of spins): 21 s on 16 vCPUs (AMD EPYC).", "Together these used 1.8 vCPU-hours."]}}